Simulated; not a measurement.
{"formula": "MgS", "space_group": "Fm-3m", "property": "point defect", "of": {"defect": "interstitial S"}, "method": {"name": "DD-RSH-CAM supercell at one k-point, with the atoms held where r²SCAN left them after a search in PBEsol, and corrected for its size", "program": "VASP 6.6.1, with our DFT code for the band gap and the permittivities, and pydefect 0.10.1 for the correction", "known_error": "This sort of defect wasn't checked systematically, but donors' levels deeper than 0.1 eV were 0.4 eV from measured ones on average, and anion vacancies' 0.2 eV."}, "notes": ["Each charge's spin was chosen in PBEsol, at a k-point that splits degenerate levels, so a higher one may be the true one. Only the nearest neighbours are listed, so longer bonds may be left out.", "The remaining notes are on the crystal's structure and ground state.", "The gap in r²SCAN is typically 20 to 30% too narrow, by our tests."], "caution": "The crystal's structure or ground state is in some doubt; see the notes after the results.", "values": {"host_band_gap_eV": 4.45, "stable_charges": [2, 1, 0], "transition_levels": [{"charges": "+2/+1", "above_valence_band_eV": 0.79, "below_conduction_band_eV": 3.67}, {"charges": "+1/0", "above_valence_band_eV": 1.1, "below_conduction_band_eV": 3.35}]}, "structure": {"cell": {"a": 5.204}, "sites": [["Mg", "4a", 0, 0, 0], ["S", "4b", 0.5, 0.5, 0.5]], "relaxed_in": "r²SCAN", "starting_structure": "a measured one from the Crystallography Open Database"}, "ground_state": {"method": "r²SCAN", "program": "our DFT code", "energy_above_hull_meV_per_atom": 0, "magnetic_order": "none"}, "notes_on_the_results": {"notes": ["Charges from +2 to −2 were calculated, in a supercell of 54 atoms whose images lie 11.0 Å apart. There, at one mean-value k-point, away from Γ, VASP relaxed 13 defect structures with PBEsol, and then, with r²SCAN, the best at each charge that the defect held. A relaxation stops, often at its first step in the second functional, once it is predicted to gain under 4 meV more in the first or 8 meV in the second, and that gain is counted. One that runs out of steps may have up to 50 meV left. The size correction (after Kumagai and Oba) uses a static permittivity of 14.5.", "VASP then ran DD-RSH-CAM on five of the defect's structures and on the perfect cell, with the atoms held. Those are the states that were stable in r²SCAN or might become so, and the hybrid hasn't tested any other charge. The valence-band top is the perfect cell's highest level, moved by r²SCAN's step from its k-point to the true top, and the gap of 4.5 eV is DD-RSH-CAM's by our DFT code. DD-RSH-CAM's share of exact exchange falls from 100% at short range to 20% at long range, which is the inverse of the crystal's electronic permittivity, and is half way between at 0.4 Å.", "As the Fermi level rises through the gap, the defect's charge goes from +2 to +1, then 0. (+2/+1) lies 0.79 eV above the valence-band top and 3.67 eV below the conduction-band bottom. (+1/0) lies 1.10 eV above the valence-band top and 3.35 eV below the conduction-band bottom. No negative state was found to be stable in the gap (though the crossing (0/−2) lies only 0.19 eV inside the conduction band).", "Counting from the valence-band top, the study from r²SCAN's energies, in HSE06's gap of 3.8 eV, has (+2/+1) at 0.26 eV; (+1/0) at 0.95 eV. That puts (+2/+1) 3.55 eV and (+1/0) 2.86 eV below HSE06's conduction-band bottom.", "At a charge of 0, it has 1 S at 1.97 Å and 2 Mg at 2.38 Å, and one S atom has moved 1.0 Å away from it. At a charge of +1, with one unpaired electron and 69% of the atoms' spin on two S, it has 1 S at 2.00 Å and 2 Mg at 2.36 Å, and one S atom has moved 1.0 Å away from it. At a charge of +2, it has 2 S at 2.11 to 2.15 Å and 2 Mg at 2.33 to 2.50 Å, and one Mg atom has moved 0.8 Å away from it.", "The remaining notes are on the crystal's structure and ground state.", "Learned potentials relaxed some other structures of this formula and put them higher, and DFT didn't calculate them, so one may still be lower."]}, "run_times": {"this_property": ["Our DFT code, r²SCAN DFPT permittivity and Born charges with their ground state (2 atoms, 6×6×6 k-mesh, 6×6×6 k-mesh for the density and further k-points of its own for the field's response): 4 s on 4 vCPUs (Intel Xeon).", "Our DFT code, RPA@r²SCAN dielectric matrix at one q-point with its ground state (2 atoms, 16 k-points, 316 empty bands, 150 eV screening cutoff): 4 s on 4 vCPUs (Intel Xeon).", "Our DFT code, DD-RSH-CAM single point (2 atoms, 5×5×5 k-mesh): 1 s on 16 vCPUs (Intel Xeon 6975P-C).", "Our DFT code, DD-RSH-CAM's screened stand-in single point with band energies (2 atoms, 5×5×5 k-mesh, bands at 3 k-points): 4 s on 16 vCPUs (AMD EPYC 7R43).", "Our DFT code, r²SCAN single point (2 atoms, 6×6×6 k-mesh): 3 s on 4 vCPUs (Intel Xeon).", "Our DFT code, HSE06 single point with band energies (2 atoms, 5×5×5 k-mesh, bands at 3 k-points): 2 s on 16 vCPUs (AMD EPYC 9R45).", "Our DFT code, r²SCAN single point with band energies (2 atoms, 8×8×8 k-mesh, bands at 4 k-points): 6 s on 4 vCPUs (Intel Xeon).", "Our DFT code, r²SCAN DFPT Γ-point phonons, permittivity and Born charges with their ground state (2 atoms, 6×6×6 k-mesh, 6×6×6 k-mesh for the density and further k-points of its own for the field's response): 13 s on 4 vCPUs (Intel Xeon).", "pydefect, finite-size charge corrections, 17 runs: 1 to 3 s each on 4 vCPUs, summing to 38 s.", "Its runs, timed or not, include those on the perfect crystal, and the semilocal search for the defect's structures."]}}